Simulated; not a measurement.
{"formula": "TbZn2", "space_group": "Imma", "property": "optical response and colour of a metal", "method": {"name": "r²SCAN", "program": "our DFT code", "known_error": "In our tests on 21 metals, its reflectance near 633 nm missed the measured one by 4 percentage points in the median, but by 19 to 28 in copper, TiN and AuAl₂, and in an earlier test by 38 in VN."}, "notes": ["The spectrum is that of independent particles, without local fields or spin–orbit coupling. The free electrons' damping isn't calculated, but taken as 0.1 eV. The transitions between bands are smeared by 0.1 eV, and their lifetimes, which would smooth peaks and dips, are left out.", "A reflectance is a flat surface's at normal incidence, and the colour is that of its mirror reflection in daylight. They and ε are means over polarisations. The film is free-standing and has that mean ε, and the sunlight is AM1.5G. The sphere is far smaller than the wavelength, and a value for a range is a mean over photon energy.", "The 4f electrons of Tb are held in the core, so every transition from or to them is missing.", "The lowest plasmon is taken as the first energy at which ε₁ rises through zero with an ε₂ under 2, or under 5 if that zero is sharp. The strongest peak of energy loss can lie far higher. Over 8 eV ε₁ often grazes zero, so the plasmon can be many eV wide, and another zero could have counted. Its energy hasn't been tested against measurement.", "The remaining notes are on the crystal's structure and ground state.", "Tb is calculated as trivalent, with its 4f electrons held in the core, so their moment and levels are left out. Its PAW file is pslibrary's, regenerated with an added f projector that was set by agreement with VASP."], "caution": "The crystal's structure or ground state is in some doubt; see the notes after the results.", "values": {"unscreened_plasma_energy_of_free_electrons_eV": 4.18, "least_unscreened_plasma_energy_over_polarisations_eV": 3.7, "polarisation_of_plasmon_and_onset": "along a", "lowest_plasmon_eV": 13.28, "interband_onset_eV": null, "reflectance_percent": {"450 nm": 43, "550 nm": 53, "633 nm": 57, "650 nm": 58}, "permittivity_at_633_nm": {"ε1": -6.6, "ε2": 14}, "interband_ε2": {"0.5 eV": 60, "0.75 eV": 55, "1 eV": 37, "1.25 eV": 25, "1.5 eV": 20, "2 eV": 13, "3 eV": 8.2, "5 eV": 8.8}, "plasmonic_quality_−ε1/ε2_at_633_nm": 0.47, "colour_CIELAB": {"L*": 78, "a*": 2, "b*": 10, "C*": 11}, "sunlight_absorbed_by_an_opaque_piece_percent": 40, "daylight_through_a_10_nm_film_percent": 37, "width_of_hyperbolic_range_eV": 0.0, "absorption_of_a_small_sphere_in_water_um2_per_um3": {"400 to 700 nm": 24, "700 to 1350 nm": 6.0}, "mean_interband_ε2_from_800_to_2500_nm": 38}, "structure": {"cell": {"a": 4.442, "b": 7.115, "c": 7.497}, "sites": [["Tb", "4e", 0, 0.25, 0.0292], ["Zn", "8h", 0, 0.0446, 0.6659]], "relaxed_in": "r²SCAN", "starting_structure": "a measured one from the Crystallography Open Database"}, "ground_state": {"method": "r²SCAN", "program": "our DFT code", "energy_above_hull_meV_per_atom": 0, "magnetic_order_without_4f_moments": "none"}, "notes_on_the_results": {"notes": ["The free electrons' plasma energy is 4.18 eV (4.7 along a, 3.7 along b and 4.1 along c). The plasmon is given for light polarised along a, where the crystal conducts best. That polarisation's ε₁ first rises through zero at 2.37 eV, but with an ε₂ of 7.5 that is too damped to count as a plasmon. The lowest zero that is sharp, or has little loss, is the plasmon at 13.28 eV.", "Up to 8 eV, the mean ε₂ of the transitions between bands has a local peak of 12 at 4.5 eV. For light polarised along a, the ε₂ of the transitions between bands is already over 1 at 0.3 eV, the lowest energy that is looked at, so no onset is given. A clear window, in which it stays under 1 just above the plasmon, is looked for only where the plasmon lies under 5 eV.", "At 633 nm, by axis, ε is −1.5 + 9.0i along a, −11 + 17i along b and −7.2 + 16i along c. Depending on the polarisation, it reflects 44% along a, 66% along b and 61% along c, a contrast of 22 points.", "The absorption of a small sphere of it in water has no strong, clear peak between 0.5 and 5 eV, but rises to 63 μm² per μm³ by 5 eV. The sphere's plasmon needs ε₁ near −3.5 and a small ε₂.", "From 2.37 eV to 3.72 eV, ε₁ is negative for one polarisation and positive for another, and that is the widest of several such stretches. But to count as hyperbolic it has to be larger in size than ε₂ in both, and no such range is 0.05 eV wide. Within that stretch it comes nearest at 2.62 eV, where ε is 2.3 + 7.4i along a, −3.0 + 9.4i along b and −2.2 + 10i along c.", "The remaining notes are on the crystal's structure and ground state.", "Learned potentials relaxed some other structures of this formula and put them higher, and DFT didn't calculate them, so one may still be lower."]}, "run_times": {"this_property": ["Our DFT code, r²SCAN single point with independent-particle optics (6 atoms, 540 k-points, 45 empty bands): 13 min on 4 vCPUs (AMD EPYC)."]}}